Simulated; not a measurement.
{"formula": "Sr3ZnGa3", "space_group": "C2/m", "property": "relaxed structure and formation energy", "method": {"name": "r²SCAN", "program": "dft", "known_error": "On alloys and other crystals with few anions or none in our tests, it missed measured formation enthalpies by 0.05 eV per atom and volumes by 1.5% on average. Its competing phases and elements may have used any of our builds. Put on one zero, their energies agreed within 0.13 meV per atom in nine of ten, but about one magnetic run in fifty ended in another state."}, "notes": ["The hull is built from a list of measured and predicted phases of these elements, in the same method. Most of those were relaxed by a learned potential and then loosely by DFT, which in a few left the potential's cell as it was.", "The states at the Fermi level are averaged over about 0.1 eV.", "A label such as Sr1 counts that element's sites, in the structure's order.", "The formation energy is relative to fcc Sr (ferromagnetic in r²SCAN, unlike the real metal; the moments lower that metal by about 8 meV per Sr atom), hcp Zn and α-Ga.", "Our list of phases has no other structure of this formula, so none was compared."], "caution": "Some of these results are doubtful; see the notes after them.", "values": {"formation_energy_eV_per_atom": -0.437, "energy_above_hull_meV_per_atom": 33, "cohesive_energy_eV_per_atom": 2.63, "band_gap_eV": 0.0, "states_at_fermi_level_per_eV_per_atom": 0.64, "unenhanced_sommerfeld_coefficient_mJ_per_K2_per_mol_of_atoms": 1.51, "density_g_per_cm3": 4.6, "volume_Å3_per_atom": 27.72, "magnetic_order": "none", "dimensions_of_bonding": 3, "is_polar": false, "nearest_neighbours_Å": {"Ga–Ga": 2.59, "Zn–Ga": 2.68, "Sr–Ga": 3.26}, "neighbours": {"Sr1": "7 Ga at 3.26 to 3.56 Å, 4 Zn (2 at 3.26, 1 at 3.30 and 1 at 3.39 Å) and 4 Sr (1 at 3.95, 2 at 4.06 and 1 at 4.12 Å)", "Sr2": "7 Ga at 3.28 to 3.43 Å and 6 Sr at 3.92 to 4.08 Å", "Sr3": "6 Ga at 3.28 to 3.39 Å, 2 Zn at 3.48 Å and 6 Sr at 3.92 to 4.08 Å", "Zn": "4 Ga (1 at 2.68, 2 at 2.72 and 1 at 3.17 Å) and 6 Sr at 3.26 to 3.48 Å", "Ga1": "1 Ga at 2.65 Å, 3 Zn (2 at 2.72 and 1 at 3.17 Å) and 6 Sr at 3.26 to 3.56 Å", "Ga2": "2 Ga at 2.59 and 2.60 Å (120° apart) and 7 Sr at 3.28 to 3.43 Å", "Ga3": "1 Ga at 2.59 Å, 1 Zn at 2.68 Å (Ga–Ga–Zn 121°) and 7 Sr at 3.28 to 3.43 Å"}, "lowest_mixture_of_other_formulas": [{"formula": "Sr8Ga7", "space_group": "P2_13", "share_of_atoms": 0.476, "formation_energy_eV_per_atom": -0.481, "structure_is_from": "the Materials Project"}, {"formula": "SrZnGa", "space_group": "Imm2", "share_of_atoms": 0.429, "formation_energy_eV_per_atom": -0.426, "structure_is_from": "OQMD"}, {"formula": "SrGa2", "space_group": "P6/mmm", "share_of_atoms": 0.095, "formation_energy_eV_per_atom": -0.602, "structure_is_from": "the Materials Project"}], "energy_above_that_mixture_meV_per_atom": 33}, "structure": {"cell": {"a": 11.264, "b": 4.737, "c": 15.689, "beta": 112.02}, "sites": [["Sr", "4i", 0.0537, 0, 0.3879], ["Sr", "4i", 0.1051, 0, 0.9228], ["Sr", "4i", 0.26, 0, 0.2322], ["Zn", "4i", 0.2445, 0, 0.6067], ["Ga", "4i", 0.3736, 0, 0.4586], ["Ga", "4i", 0.4035, 0, 0.9214], ["Ga", "4i", 0.4421, 0, 0.769]], "relaxed_in": "r²SCAN", "before_relaxation": {"source": "a guess, made by putting other elements into a known structure and scaling its cell", "space_group": "C2/m", "cell": {"a": 11.176, "b": 4.717, "c": 15.673, "beta": 107.8}, "sites": [["Sr", "4i", 0.019, 0, 0.3742], ["Sr", "4i", 0.1058, 0, 0.925], ["Sr", "4i", 0.2309, 0, 0.2261], ["Zn", "4i", 0.2693, 0, 0.6196], ["Ga", "4i", 0.3631, 0, 0.4571], ["Ga", "4i", 0.3854, 0, 0.924], ["Ga", "4i", 0.4881, 0, 0.7741]]}}, "notes_on_the_results": {"notes": ["DFT reaches this structure both by itself and after a learned potential has taken the relaxation's first steps. No distortion of lower symmetry was looked for, except any that an order of spins or orbitals brings, so the crystal may be unstable against one.", "The crystal's relaxation moved far from the starting structure.", "No lower state came from starting with parallel or opposed spins."]}, "run_times": {"relaxation_and_ground_state": ["The learned potential PET-MAD, first guess at the structure, which DFT may not use (14 atoms): 12 s on 4 vCPUs (Intel Xeon).", "r²SCAN single point, 2 runs (14 atoms, 30 k-points, spin-polarised): 35 to 43 s each on 4 vCPUs (Intel Xeon).", "r²SCAN single point, 10 runs (14 atoms): from 5 s (120 k-points, light settings) to 35 s (120 k-points, spin-polarised, light settings) on 16 vCPUs, summing to 3.4 min.", "r²SCAN relaxation, 3 runs (14 atoms): from 14 s (120 k-points, 6 steps) to 45 s (36 k-points, spin-polarised, 12 steps) on 16 vCPUs, summing to 93 s.", "r²SCAN single point with band energies (14 atoms, 144 k-points, bands at 215 k-points): 24 s on 16 vCPUs (AMD EPYC).", "Together these used 91 vCPU-minutes."]}}